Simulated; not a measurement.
{"formula": "SrCa2(PO4)2", "space_group": "R-3m", "property": "Seebeck coefficient against doping and temperature", "of": {"carriers": "holes"}, "method": {"name": "Boltzmann equation at a constant relaxation time, on r²SCAN's bands with spin–orbit coupling", "program": "The DFT code and BoltzTraP2 26.3.1", "known_error": "In our only tests with gaps over 1 eV in r²SCAN, on three oxides and TiCoSb, whose gaps reach 2.2 eV, it fell short of all 14 measured coefficients, typically by a third."}, "notes": ["BoltzTraP2 interpolated the bands from 73 k-points that symmetry leaves distinct, and misses further points near the edges by about 1 meV.", "Each mass is that of one parabolic band with as many holes and the same conductivity or Seebeck coefficient.", "The values without an axis are for grains of all orientations side by side.", "While one sign of carrier conducts, the coefficient depends on how the relaxation time changes with energy, and not on its length. The second set of values has scattering in proportion to the density of states, which in doped crystals missed measurements by more, nearly always falling short, and sometimes had the wrong sign.", "Doping only moves the Fermi level in the static crystal's bands, which is crude at 10²¹ per cm³. Phonon drag and polarons are left out, and whether the crystal can be so doped or so heated isn't calculated.", "The remaining notes are on the crystal's structure and ground state.", "The gap in r²SCAN is typically 20 to 30% too narrow, by our tests."], "caution": "Some of these results are doubtful; see the notes after them.", "structure": {"cell": {"a": 5.281, "c": 19.035}, "sites": [["Sr", "3a", 0, 0, 0], ["Ca", "6c", 0, 0, 0.2051], ["P", "6c", 0, 0, 0.408], ["O", "6c", 0, 0, 0.3272], ["O", "18h", 0.1587, 0.8413, 0.5643]], "relaxed_in": "r²SCAN", "starting_structure": "a calculated one, made by putting other elements into a structure from the Materials Project or the Crystallography Open Database and relaxing it with the learned potential PET-OMat"}, "values": {"net_doping_per_cm3": [1e+18, 1e+19, 1e+20, 1e+21], "seebeck_coefficient_microvolt_per_K": {"300 K": [726, 528, 332, 154], "600 K": [812, 613, 415, 222], "900 K": [853, 654, 456, 259]}, "seebeck_coefficient_with_scattering_by_density_of_states_microvolt_per_K": {"300 K": [645, 447, 256, 100], "600 K": [751, 553, 356, 169], "900 K": [804, 606, 408, 214]}, "seebeck_coefficient_by_axis_microvolt_per_K": {"a": {"300 K": [752, 554, 357, 169], "600 K": [823, 624, 426, 229], "900 K": [859, 661, 463, 265]}, "c": {"300 K": [699, 501, 306, 135], "600 K": [796, 598, 401, 210], "900 K": [843, 644, 446, 251]}}, "conductivity_over_relaxation_time_1e18_per_ohm_m_s": {"300 K": [0.0084, 0.083, 0.83, 7.7], "600 K": [0.0066, 0.066, 0.66, 6.3], "900 K": [0.0052, 0.052, 0.52, 4.9]}, "conductivity_over_relaxation_time_by_axis_1e18_per_ohm_m_s": {"a": {"300 K": [0.0062, 0.062, 0.63, 6.5], "600 K": [0.0057, 0.057, 0.57, 5.6], "900 K": [0.0047, 0.047, 0.46, 4.5]}, "c": {"300 K": [0.013, 0.13, 1.2, 9.9], "600 K": [0.0084, 0.084, 0.83, 7.6], "900 K": [0.0062, 0.062, 0.62, 5.8]}}, "fermi_level_below_the_valence_band_top_eV": {"300 K": [-0.15, -0.09, -0.03, 0.05], "600 K": [-0.36, -0.25, -0.13, 0.0], "900 K": [-0.6, -0.43, -0.25, -0.06]}, "conductivity_mass_in_electron_masses": {"300 K": [3.4, 3.4, 3.4, 3.7], "600 K": [4.2, 4.3, 4.3, 4.5], "900 K": [5.4, 5.4, 5.5, 5.7]}, "seebeck_mass_in_electron_masses": {"300 K": [6.0, 6.0, 6.1, 6.4], "600 K": [5.9, 5.9, 5.9, 5.8], "900 K": [5.4, 5.4, 5.4, 5.3]}, "highest_power_factor_over_relaxation_time_1e10_W_per_m_K2_s": {"300 K": 18, "600 K": 31, "900 K": 33}, "doping_at_that_power_factor_per_cm3": {"300 K": 1e+21, "600 K": 1e+21, "900 K": 1e+21}, "seebeck_coefficient_at_that_power_factor_microvolt_per_K": {"300 K": 154, "600 K": 222, "900 K": 259}, "gap_of_these_bands_eV": 6.12}, "ground_state": {"method": "r²SCAN", "program": "dft", "energy_above_hull_meV_per_atom": 21, "magnetic_order": "none"}, "notes_on_the_results": {"notes": ["The bands have a gap of 6.12 eV, against a gap of 6.13 eV without spin–orbit coupling.", "Within 0.3 eV of their top, the valence bands have maxima at the zone-boundary point k = (0, 0, 1.5) (one valley, shared by 2 bands), at the zone-boundary point k = (0, 0, 1.5) (one valley, 0.06 eV lower) and at the zone-boundary point k = (0, 0.5, 1) (3 valleys, 0.28 eV lower). Here k is in the reciprocal axes of the conventional cell. Valleys with a barrier of under 15 meV between them count as one.", "The highest power factor is sought among the dopings of 10¹⁷ to 10²¹ per cm³ that give the coefficient the carriers' own sign, and leave the Fermi level within 0.5 eV of the gap. At 300, 600 and 900 K it is still rising at one of those limits."]}, "run_times": {"this_property": ["r²SCAN+SOC single point with band energies, 2 runs (13 atoms, 108 k-points): 8 s (bands at 32 k-points) and 28 s (bands at 65 k-points) on 16 vCPUs.", "BoltzTraP2, band interpolation and Boltzmann transport (13 atoms, 12 bands, 73 irreducible k-points): 7 s on 4 vCPUs (AMD EPYC).", "BoltzTraP2, band interpolation and search for valleys (13 atoms, 12 bands, 73 irreducible k-points): 3 s on 4 vCPUs (AMD EPYC).", "Together these used 10 vCPU-minutes."]}}